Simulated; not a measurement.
{"step": "CH3CNCH* → CH2CNCH* + H*", "face": "CoSi₂(110)", "about": "Part of a network of reactions for the thermal atomic layer deposition of CoSi2 on itself. The slab was cut from the crystal at rev-vdW-DF2's lattice (a = 5.349 Å), and is 7.6 Å thick, with its lowest 60% of atoms held and Co and Si outermost. In rev-vdW-DF2 its surface energy is 16% above that of the lowest face that was tried, (111), at chemical potentials midway between those of the film's equilibria with its two neighbouring solids. In rev-vdW-DF2's tests of this slab with Cl, CO and an adatom, a finer k-mesh than the energies' moved an energy of adsorption by up to 0.03 eV (1.8%), a wider cell (where the site was the same) by 0.02 eV (1.3%), and more held layers by 0.03 eV (1.8%), where the percentages are of those energies' mean size.", "method": "Plane-wave PAW DFT in our DFT code. rev-vdW-DF2 made the structures and vibrations, from starts that learned potentials proposed, and r²SCAN+rVV10, optB88-vdW and RPBE are single points on those structures. optB88-vdW is close kin to rev-vdW-DF2, so their agreement shows little, and RPBE has no dispersion, so it binds large fragments too weakly. A star marks what is adsorbed. Each fragment is alone in its cell on a clean face, where a film that grows is crowded and rough. Energies are electronic, with no zero-point energy unless they say so. The slab is Co30Si60, with its lowest 54 atoms held, in a cell of 1.21 nm² by 25 Å, with a dipole correction. Its k-mesh is 2×2 shifted for structures and 3×3 shifted for energies, which are extrapolated from a Gaussian smearing of 0.2 eV. Each energy had a search for lower electronic states. rev-vdW-DF2's also tested for a magnet, and the other methods have spin only where it found one. Wavenumbers are with the slab held still, so by the reduced mass the stretch of a bond to one of its atoms is too low, by up to about half where that atom is much the lighter. Reactants and products are each at their lowest found, and apart, from runs that aren't among those timed here. Atoms count as bonded within 1.22 times the sum of their covalent radii plus 0.1 Å, and hollows of different stacking aren't told apart.", "search": "The learned potential PET-MAD began 18 scans and 40 guesses with the bonds half made, and refined the lowest, which it also tried at 24 other places. Another learned potential climbed from 32 copies of the lowest tops. DFT tried 3 of the lowest paths, and a lower one may exist. Moves between sites and conformers are taken to be faster than the step. One calculator jumped between all these structures, which is the likely cause of any warning on its trajectory's energy.", "known_errors": ["Against 15 barriers of small molecules on Ru, Rh, Ir and NiAl, derived from measurements (three are those of functionals that match molecular beams, one of them RPBE), the mean absolute error was 0.41 eV (46% of the mean size) in rev-vdW-DF2, 0.50 (55%) in r²SCAN+rVV10, 0.35 (39%) in optB88-vdW and 0.16 (18%) in RPBE. On average rev-vdW-DF2 put the 7 from the gas 0.56 eV (77%) too low, the 5 splittings on the surface 0.29 eV (31%) too low and the 3 recombinations 0.28 eV (22%) too high. In rev-vdW-DF2, 29 differences between them of over 0.2 eV (0.87 on average) were 58% off, and 86% had the right sign. So rev-vdW-DF2 missed our pass mark (0.2 eV and 25%, with differences under 50% off and 85% right in sign). RPBE met it. Trends between faces are barely tested. No measured case had a halogen, a precursor or a large ligand, or was on Mo or a silicide.", "A random 162 steps were searched again on PET-MAD alone, about three times as hard and from another seed. In rev-vdW-DF2 its top was over 0.1 eV lower (about 14% of a typical barrier) in 24, and that much higher in 11. Only 10 of the lower ones were converged saddles that lead to the products, and those were at most 0.5 eV lower.", "As a test of the program alone, VASP made r²SCAN+rVV10 single points on the same structures for 1099 steps of smaller fragments without spin. Its barriers differed from our DFT code's by a mean 0.004 eV (0.6% of their mean size), and by at most 0.03."], "outcome": "The top is a saddle that was converged on DFT's forces, with a negative curvature along its mode. DFT relaxations from its two sides gave the structures before and after it. Those could stop at 0.05 eV/Å, so either may be a shelf and no true minimum.", "top_above_the_reactants_eV": {"rev-vdW-DF2": 0.63, "r²SCAN+rVV10": 0.66, "optB88-vdW": 0.74, "RPBE": 0.92, "range": "0.29 eV, 39% of their mean size (0.11 eV without RPBE)"}, "reaction_energy_eV": {"rev-vdW-DF2": 0.28, "r²SCAN+rVV10": 0.24, "optB88-vdW": 0.33, "RPBE": 0.56, "range": "0.32 eV, 91% of their mean size (0.09 eV without RPBE)", "signs": "agree"}, "rates": {"about": "By transition-state theory, at kT/h over the highest in free energy of the top and the two sides, with no tunnelling, diffusion or count of equivalent paths. Where two fragments meet, a constant is per site, and is to be multiplied by both coverages. The adsorbate's atoms vibrate harmonically on a rigid slab, with imaginary modes and those under 50 cm⁻¹ raised to that, which understates the entropy of what is loosely bound.", "°C": [200, 300, 400], "forward": {"rev-vdW-DF2_zero_point_change_to_the_top_eV": -0.16, "rev-vdW-DF2_prefactor_over_the_top_at_300_°C_per_s": "2.6e+12", "log10_rate_constant_per_s": {"rev-vdW-DF2": [7.3, 8.2, 8.9], "r²SCAN+rVV10": [7.0, 8.0, 8.7], "optB88-vdW": [6.1, 7.3, 8.1], "RPBE": [4.2, 5.7, 6.7], "range": [3.1, 2.5, 2.2], "range_without_RPBE": [1.2, 0.9, 0.8]}}, "backward": {"rev-vdW-DF2_zero_point_change_to_the_top_eV": -0.01, "rev-vdW-DF2_prefactor_over_the_top_at_300_°C_per_s": "8.1e+12", "log10_rate_constant_per_s": {"rev-vdW-DF2": [9.2, 9.9, 10.4], "r²SCAN+rVV10": [8.5, 9.3, 9.9], "optB88-vdW": [8.6, 9.4, 10.0], "RPBE": [9.1, 9.8, 10.3], "range": [0.7, 0.6, 0.5], "range_without_RPBE": [0.7, 0.6, 0.5]}}}, "in_rev-vdW-DF2": {"apart": {"CH3CNCH*": "C to 1 Co and 1 Si (×2); N to 1 Co", "CH2CNCH*": "C to 1 Co and 1 Si; N to 1 Si; C to 1 Si; C to 1 Co", "H*": "H to 1 Co and 1 Si"}, "along_the_path": {"before": {"eV_against_the_top_on_the_structures_mesh": -0.17, "parting_C5–H6_Å": 1.18, "bonded": "C to 1 Co and 1 Si (×2); N to 1 Si; C to 1 Co; H to 1 Co"}, "top": {"eV_against_the_top_on_the_structures_mesh": 0.0, "parting_C5–H6_Å": 1.58, "bonded": "C to 1 Co and 1 Si (×2); N to 1 Si; C to 1 Co; H to 1 Co"}, "after": {"eV_against_the_top_on_the_structures_mesh": -0.29, "parting_C5–H6_Å": 2.43, "bonded": "C to 1 Co and 1 Si (×2); N to 1 Si; C to 1 Co; H to 1 Co and 1 Si"}}, "at_the_top": {"bonds_to_the_slab_Å": {"C1–Si(s)": [1.86], "C1–Co(s)": [2.28], "N3–Si(s)": [1.83], "C4–Si(s)": [1.91], "C4–Co(s)": [2.04], "C5–Co(s)": [2.12], "H6–Co(s)": [1.54]}, "own_bonds_Å": {"C1–H2": 1.1, "C1–N3": 1.38, "N3–C4": 1.44, "C4–C5": 1.43, "C5–H7": 1.1, "C5–H8": 1.09}, "bader_charge_e": -2.13, "bader_charges_e": {"C1": -0.36, "H2": 0.06, "N3": -1.37, "C4": -0.42, "C5": -0.09, "H6": -0.07, "H7": 0.06, "H8": 0.06}, "work_function_eV": {"clean": 5.09, "with_it": 4.58}, "d_band_centre_of_the_bonded_atoms_when_clean_eV": -1.17, "largest_move_of_a_slab_atom_Å": 0.29, "wavenumbers_cm-1": "819i 215 240 270 363 371 428 465 530 566 612 698 847 932 1061 1093 1160 1168 1233 1415 1840 2972 2998 3083", "structure_Å": "C1 0.00 0.00 1.25; H2 -0.53 0.13 2.20; N3 1.25 0.56 1.11; C4 1.69 1.92 1.32; C5 2.80 2.12 2.20; H6 4.18 1.98 1.46; H7 3.03 1.30 2.89; H8 2.97 3.12 2.61; Co(s) -1.91 0.28 0.03; Si(s) -0.17 -1.32 -0.05; Si(s) 2.45 -0.21 -0.04; Co(s) 3.36 2.02 0.16; Si(s) 1.23 3.31 0.08"}}, "run_times": ["a search for a fragment's poses with the learned potential PET-MAD (98 atoms): 692 s on 16 vCPUs (AMD EPYC).", "a search for a step's saddles with the learned potential PET-MAD (98 atoms): 1,269 s on 16 vCPUs (AMD EPYC).", "rev-vdW-DF2 search for a saddle and its ends in our DFT code, with the learned potential PET-MAD choosing the steps, 2 runs (98 atoms): 605 to 666 s each on 16 vCPUs (AMD EPYC, Intel Xeon).", "rev-vdW-DF2 relaxation of a slab in our DFT code (90 atoms): 25 s on 16 vCPUs (AMD EPYC).", "rev-vdW-DF2 single point on a slab in our DFT code, with a search for lower electronic states, 3 runs (90 to 98 atoms): 59 to 470 s each on 16 vCPUs (AMD EPYC, Intel Xeon).", "r²SCAN+rVV10 single point on a slab in our DFT code, with a search for lower electronic states, 2 runs (90 to 98 atoms): 132 to 149 s each on 16 vCPUs (AMD EPYC).", "optB88-vdW single point on a slab in our DFT code, with a search for lower electronic states, 2 runs (90 to 98 atoms): 76 to 154 s each on 16 vCPUs (Intel Xeon).", "RPBE single point on a slab in our DFT code, with a search for lower electronic states, 2 runs (90 to 98 atoms): 38 to 54 s each on 16 vCPUs (AMD EPYC).", "searches for saddles and their ends with a learned potential, and not DFT (98 atoms): 19 s on one shared H100.", "rev-vdW-DF2 force constants of an adsorbate by finite differences in our DFT code, 2 runs (98 atoms): 535 to 859 s each on 16 vCPUs (Intel Xeon)."]}